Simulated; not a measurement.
{"formula": "EuLuPd2", "space_group": "P4/mmm", "property": "Bader charges", "method": {"name": "r²SCAN, with Bader's analysis of the density", "program": "our DFT code", "known_error": "In our tests on over 100 crystals, our DFT code's and VASP's mean charges of an element differed by 0.01 e in the median, and by about 0.3 e at most, in perchlorates, where our DFT code's match a calculation with all the electrons."}, "notes": ["A Bader charge is not an oxidation state: in a salt it's usually smaller, and in an alloy it also counts how the atoms share the space.", "Our own script averages the atoms' charges, and gives any maximum of the density on a bond between two like atoms of a non-metal or metalloid to those atoms.", "Electrons between the atoms, as in an electride, count as an atom's unless the density has a maximum there.", "The remaining notes are on the crystal's structure and ground state.", "r²SCAN puts Eu's filled 4f levels too high, which narrows the gap of a compound of divalent Eu or closes it, and its volume can be 5% too small.", "r²SCAN can choose the wrong magnetic order in a metal."], "structure": {"cell": {"a": 3.478, "c": 7.185}, "sites": [["Eu", "1a", 0, 0, 0], ["Lu", "1b", 0, 0, 0.5], ["Pd", "2h", 0.5, 0.5, 0.2853]], "relaxed_in": "r²SCAN", "starting_structure": "a calculated one from the Alexandria database"}, "values": {"mean_charges_e": {"Eu": 1.19, "Lu": 1.61, "Pd": -1.4}, "mean_basin_volumes_Å3": {"Eu": 20.2, "Lu": 14.5, "Pd": 26.1}}, "ground_state": {"method": "r²SCAN", "program": "our DFT code", "energy_above_hull_meV_per_atom": 6, "magnetic_order": "ferromagnetic"}, "run_times": {"this_property": ["Our DFT code, r²SCAN single point with Bader charges (4 atoms, 3,072 k-points, spin-polarised): 24 s on 16 vCPUs (AMD EPYC)."]}}